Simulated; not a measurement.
{"formula": "K2Be2Si6O15", "space_group": "Cmc2_1", "property": "refractive index and optical absorption", "method": {"name": "r²SCAN by independent particles, moved to HSE06's gap, without excitons, local fields, phonons or spin–orbit coupling", "program": "dft", "known_error": "In our tests on 54 crystals with direct gaps over 1.2 eV, it missed the refractive index measured below the gap by 3% on average, while Abbe numbers were about a quarter too high, and absorption near the edge was often only half the measured."}, "notes": ["The onsets share the error of HSE06's gap. In our tests on 19 crystals other than halides to which it gave over 6 eV, HSE06 missed the measured gap, mostly an edge of absorption, by 0.65 eV on average, and was usually too narrow.", "The remaining notes are on the crystal's structure and ground state.", "The gap in r²SCAN is typically 20 to 30% too narrow, by our tests."], "structure": {"cell": {"a": 7.474, "b": 15.52, "c": 11.454}, "sites": [["K", "4a", 0, 0.0966, 0], ["K", "4a", 0, 0.2423, 0.2774], ["Be", "8b", 0.1532, 0.382, 0.6431], ["Si", "4a", 0, 0.3511, 0.8813], ["Si", "4a", 0, 0.4526, 0.419], ["Si", "8b", 0.2065, 0.0558, 0.7256], ["Si", "8b", 0.2112, 0.2111, 0.5495], ["O", "4a", 0, 0.0746, 0.7657], ["O", "4a", 0, 0.2037, 0.5131], ["O", "4a", 0, 0.3567, 0.7421], ["O", "4a", 0, 0.4025, 0.5406], ["O", "4a", 0, 0.4452, 0.9406], ["O", "8b", 0.1777, 0.425, 0.3449], ["O", "8b", 0.18, 0.3012, 0.9259], ["O", "8b", 0.2276, 0.0378, 0.174], ["O", "8b", 0.2325, 0.2001, 0.1073], ["O", "8b", 0.2359, 0.3681, 0.1353]], "relaxed_in": "r²SCAN", "starting_structure": "a measured one from the Crystallography Open Database"}, "values": {"refractive_index_at_long_wavelengths": 1.52, "electronic_permittivity": 2.3, "refractive_index_at_589_nm": 1.52, "refractive_index_at_589_nm_by_polarisation": {"along a": 1.52, "along b": 1.53, "along c": 1.53}, "birefringence_at_long_wavelengths": 0.002, "birefringence_at_589_nm": 0.003, "abbe_number": 86, "onset_of_direct_absorption_at_1_per_μm_eV": 7.43, "onset_above_band_gap_eV": 0.78, "onset_of_direct_absorption_at_10_per_μm_eV": 8.93, "direct_absorption_at_589_nm_per_μm": 0, "efficiency_of_an_ideal_solar_cell_0.5_μm_thick_by_direct_absorption_percent": 0.0}, "ground_state": {"method": "r²SCAN", "program": "dft", "energy_above_hull_meV_per_atom": 0, "magnetic_order": "none"}, "notes_on_the_results": {"notes": ["Every transition is moved up by 1.15 eV, which makes the least direct gap 6.85 eV, as in HSE06. The band gap in HSE06 is 6.65 eV, and without phonons nothing is absorbed between the two.", "The transition across r²SCAN's least direct gap, at Γ, is forbidden or nearly so: its Kane energy 2|p|²/m is under 0.01 eV. The first transition at that point whose mean Kane energy is 1 eV or more lies 1.71 eV higher.", "Direct absorption that is under 1 per μm, but can still matter in a thick piece, begins at the least direct gap of 6.85 eV.", "Some polarisation reaches 1 per μm at 7.22 eV, and at 7.93 eV all of them do, a spread of 0.71 eV. By axis, it is first reached at 7.22 eV along a, 7.93 eV along b and 7.46 eV along c.", "Up to 14 eV, the mean ε₂, smoothed by 0.1 eV, has a peak of 2.3 at 11.5 eV."]}, "run_times": {"this_property": ["HSE06 single point with band energies (50 atoms, 12 k-points, bands at 3 k-points): 32 s on 32 vCPUs (AMD EPYC).", "r²SCAN single point with independent-particle optics (50 atoms, 24 k-points, 12-point k-mesh for the optics, 290 bands, k·p interpolation between the k-points): 58 s on 16 vCPUs (AMD EPYC).", "r²SCAN single point with independent-particle optics (50 atoms, 24 k-points, 1 k-point for the optics, 100 empty bands): 32 s on 16 vCPUs (AMD EPYC).", "Together these used 41 vCPU-minutes."]}}